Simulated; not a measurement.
{"formula": "Ca2PtGe3", "space_group": "Cm", "property": "relaxed structure and formation energy", "method": {"name": "r²SCAN", "program": "dft", "known_error": "On alloys and other crystals with few anions or none in our tests, it missed measured formation enthalpies by 0.05 eV per atom and volumes by 1.5% on average. Its competing phases and elements may have used any of our builds. Put on one zero, their energies agreed within 0.13 meV per atom in nine of ten, but about one magnetic run in fifty ended in another state."}, "notes": ["A learned potential took the relaxation's first steps, and DFT finished it. No distortion of lower symmetry was looked for, except any that an order of spins or orbitals brings, so the crystal may be unstable against one.", "The values with spin–orbit coupling rest on a further run, with no atom moved. All the others leave it out.", "The hull is built from a list of measured and predicted phases of these elements, in the same method. Most of those were relaxed by a learned potential and then loosely by DFT, which in a few left the potential's cell as it was.", "In our tests the cohesive energies of 22 transition metals missed by 0.4 eV per atom on average, and a compound carries its elements' errors in proportion.", "The states at the Fermi level are averaged over about 0.1 eV.", "A label such as Ca1 counts that element's sites, in the structure's order.", "The formation energy is relative to fcc Ca, fcc Pt and diamond Ge."], "caution": "Some of these results are doubtful; see the notes after them.", "values": {"formation_energy_eV_per_atom": -0.719, "energy_above_hull_meV_per_atom": 97, "cohesive_energy_eV_per_atom": 4.3, "band_gap_eV": 0.0, "states_at_fermi_level_per_eV_per_atom": 0.24, "unenhanced_sommerfeld_coefficient_mJ_per_K2_per_mol_of_atoms": 0.57, "density_g_per_cm3": 6.68, "volume_Å3_per_atom": 20.44, "magnetic_order": "none", "formation_energy_with_spin_orbit_eV_per_atom": -0.712, "band_gap_with_spin_orbit_eV": 0.0, "states_at_fermi_level_with_spin_orbit_per_eV_per_atom": 0.24, "dimensions_of_bonding": 3, "is_polar": true, "nearest_neighbours_Å": {"Pt–Ge": 2.49, "Ca–Pt": 3.02, "Ca–Ge": 3.03}, "neighbours": {"Ca1": "9 Ge at 3.03 to 3.37 Å, 3 Pt (1 at 3.22 and 2 at 3.31 Å) and 4 Ca (1 at 3.67, 2 at 3.71 and 1 at 3.77 Å)", "Ca2": "3 Pt (1 at 3.02 and 2 at 3.10 Å), 9 Ge at 3.10 to 3.41 Å and 4 Ca (1 at 3.67, 2 at 3.71 and 1 at 3.77 Å)", "Pt": "4 Ge (1 at 2.49, 2 at 2.58 and 1 at 2.66 Å) and 6 Ca at 3.02 to 3.31 Å", "Ge1": "1 Pt at 2.66 Å, 3 Ge (1 at 2.67 and 2 at 2.68 Å) and 6 Ca at 3.10 to 3.37 Å", "Ge2": "1 Pt at 2.49 Å, 3 Ge (2 at 2.68 and 1 at 2.73 Å) and 6 Ca at 3.03 to 3.41 Å", "Ge3": "2 Pt at 2.58 Å, 2 Ge at 2.67 and 2.73 Å and 6 Ca (3 at 3.10, 1 at 3.18 and 2 at 3.37 Å)"}, "lowest_mixture_of_other_formulas": [{"formula": "CaPtGe2", "space_group": "Immm", "share_of_atoms": 0.444, "formation_energy_eV_per_atom": -0.787, "structure_is_from": "the Materials Project"}, {"formula": "Ca3PtGe3", "space_group": "C2/m", "share_of_atoms": 0.389, "formation_energy_eV_per_atom": -0.868, "structure_is_by_analogy": true}, {"formula": "CaGe2", "space_group": "R-3m", "share_of_atoms": 0.167, "formation_energy_eV_per_atom": -0.56, "structure_is_from": "the Materials Project"}], "energy_above_that_mixture_meV_per_atom": 61}, "measured": ["Measured on Ca2Ge3Pt (P6/mmm): volume 21.75 Å³/atom (diffraction)."], "structure": {"cell": {"a": 10.245, "b": 4.536, "c": 7.265, "beta": 133.42}, "sites": [["Ca", "2a", 0, 0, 0], ["Ca", "2a", 0.1062, 0, 0.6102], ["Pt", "2a", 0.384, 0, 0.577], ["Ge", "2a", 0.3872, 0, 0.2139], ["Ge", "2a", 0.6972, 0, 1.0015], ["Ge", "2a", 0.7201, 0, 0.3981]], "relaxed_in": "r²SCAN", "before_relaxation": {"source": "a calculated one from the Alexandria database", "space_group": "Cm", "cell": {"a": 10.327, "b": 4.564, "c": 7.314, "beta": 133.14}, "sites": [["Ca", "2a", 0, 0, 0], ["Ca", "2a", 0.1073, 0, 0.6127], ["Pt", "2a", 0.3827, 0, 0.5775], ["Ge", "2a", 0.3864, 0, 0.2158], ["Ge", "2a", 0.6962, 0, 0.9984], ["Ge", "2a", 0.7208, 0, 0.3982]]}}, "notes_on_the_results": {"notes": ["The crystal lies 97 meV per atom above another structure of this formula, one from OQMD in space group P6/mmm. That structure has a formation energy of −0.817 eV per atom and 21.8 Å³ per atom, and is listed with 12 atoms in its primitive cell. On its own mesh of k-points, that structure's gap is zero in r²SCAN.", "No moments survive from a start with parallel spins.", "Its electrons could fill whole bands, but these overlap the next by at least 1.54 eV."]}, "run_times": {"relaxation_and_ground_state": ["The learned potential PET-MAD, first guess at the structure, which DFT may not use (6 atoms): 13 s on 4 vCPUs (AMD EPYC).", "r²SCAN single point, 4 runs (6 atoms): from 14 s (75 k-points, spin-polarised) to 42 s (768 k-points) on 4 vCPUs (Intel Xeon), summing to 1.7 min.", "r²SCAN relaxation (6 atoms, 320 k-points, 7 steps): 18 s on 16 vCPUs (Intel Xeon).", "r²SCAN single point with band energies (6 atoms, 360 k-points, bands at 546 k-points): 26 s on 16 vCPUs (Intel Xeon).", "r²SCAN single point with density of states (6 atoms, 196 k-points, 1,568-point k-mesh for the density of states): 11 s on 16 vCPUs (Intel Xeon).", "r²SCAN+SOC single point with density of states (6 atoms, 196 k-points, 1,568-point k-mesh for the density of states): 55 s on 16 vCPUs (Intel Xeon).", "Together these used 37 vCPU-minutes."]}}